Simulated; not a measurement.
{"formula": "Pb4Te3I2", "space_group": "C2/m", "property": "refractive index and optical absorption", "method": {"name": "r²SCAN with spin–orbit coupling, by independent particles, with the shift that would give HSE06's gap without the coupling, and without excitons, local fields or phonons", "program": "dft", "known_error": "In our tests it missed 15 measured gaps of compounds of Tl, Pb or Bi by 0.4 eV on average, mostly too low, and eight refractive indices were 4% too high."}, "notes": ["Each transition is smeared by 0.1 eV, which limits how well an onset is placed.", "In our tests on five halides of Tl or Pb, HSE06's gap with the coupling was 0.4 to 1.0 eV narrower than the measured one.", "The remaining notes are on the crystal's structure and ground state.", "Without spin–orbit coupling, the gap in r²SCAN+rVV10 of a compound of Pb, Bi or Po can be far wider than the real one, as it is in PbTe and Bi₂Te₃.", "With spin–orbit coupling a gap in r²SCAN+rVV10 is usually too narrow, so it needn't be nearer the real one than the gap without."], "structure": {"cell": {"a": 15.173, "b": 4.582, "c": 11.147, "beta": 118.81}, "sites": [["Pb", "4i", 0.198, 0, 0.2928], ["Pb", "4i", 0.3879, 0, 0.0853], ["Te", "2a", 0, 0, 0], ["Te", "4i", 0.2007, 0, 0.7969], ["I", "4i", 0.4023, 0, 0.5929]], "relaxed_in": "r²SCAN+rVV10", "starting_structure": "a calculated one from the Alexandria database"}, "values": {"refractive_index_at_long_wavelengths": 4.03, "electronic_permittivity": 16.3, "refractive_index_at_589_nm": 4.15, "refractive_index_at_589_nm_by_polarisation": {"along b": 4.08, "at 5° from a": 4.01, "nearly perpendicular to the ab plane": 4.56}, "birefringence_at_long_wavelengths": 0.728, "birefringence_at_589_nm": 0.547, "abbe_number": null, "onset_of_direct_absorption_at_1_per_μm_eV": 0.84, "onset_above_band_gap_eV": 0.14, "onset_of_direct_absorption_at_10_per_μm_eV": 1.43, "direct_absorption_at_589_nm_per_μm": 50, "efficiency_of_an_ideal_solar_cell_0.5_μm_thick_by_direct_absorption_percent": 20.0}, "ground_state": {"method": "r²SCAN+rVV10", "program": "dft", "energy_above_hull_meV_per_atom": 21, "magnetic_order": "none"}, "notes_on_the_results": {"notes": ["Every transition is moved up by 0.15 eV, which without the coupling would make the least direct gap 1.61 eV, as in HSE06. The coupling narrows r²SCAN's least direct gap by 0.77 eV, to 0.69 eV, which the shift makes 0.84 eV. It narrows r²SCAN's band gap by 0.85 eV, and the same change turns the 1.55 eV in HSE06 into 0.70 eV.", "Some polarisation reaches 1 per μm at 0.84 eV, and at 1.26 eV all of them do, a spread of 0.42 eV. The first polarisation lies along b and the last at 44° from a, 90° apart.", "Up to 8 eV, the mean ε₂, smoothed by 0.1 eV, has peaks of 2.8 at 1.0 eV and 23 at 2.6 eV.", "Light of 589 nm lies above the direct gap, so the index there is the real part of a complex one, which we haven't tested and which can change fast with the wavelength. The mean index doesn't rise from 656 nm to 486, where it is 4.74 and 4.01, so it has no Abbe number.", "Sunlight (AM1.5G) offers 60.6 mA/cm² above the band gap of 0.70 eV, of which a film 500 nm thick on a mirror, with no reflection at its front, absorbs 51.5 by direct transitions. With only the radiative loss of a perfect absorber with that gap, a film's efficiency would be 20.0%.", "Without the coupling, by the same functional and shift, absorption would reach 1 per μm at 1.68 eV, which is 0.13 eV above its band gap of 1.55 eV; the spread between polarisations would be 0.50 eV; at 589 nm the absorption would be 11 per μm and the index 5.14; a film's efficiency would be 25.7%."]}, "run_times": {"this_property": ["r²SCAN single point, 2 runs (9 atoms): 12 s (30 k-points) and 18 s (108 k-points) on 4 vCPUs (Intel Xeon).", "r²SCAN single point with band energies, 4 runs (9 atoms, 30 k-points): from 14 s (bands at 10 k-points) to 25 s (bands at 35 k-points) on 4 vCPUs (Intel Xeon), summing to 84 s.", "HSE06 single point with band energies (9 atoms, 54 k-points, bands at 8 k-points): 27 s on 16 vCPUs (AMD EPYC).", "r²SCAN+SOC single point with band energies (9 atoms, 30 k-points, with a search for the band edges over many further k-points): 27 s on 16 vCPUs (Intel Xeon).", "r²SCAN+SOC single point with independent-particle optics (9 atoms, 108 k-points, 864-point k-mesh for the optics, 254 bands): 5.8 min on 16 vCPUs (AMD EPYC).", "r²SCAN single point with independent-particle optics (9 atoms, 108 k-points, 864-point k-mesh for the optics, 127 bands): 84 s on 16 vCPUs (Intel Xeon).", "r²SCAN single point with independent-particle optics (9 atoms, 54 k-points, 127 bands, k·p interpolation between the k-points): 55 s on 4 vCPUs (Intel Xeon).", "Together these used 2.3 vCPU-hours."]}}